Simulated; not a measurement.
{"molecule": "YH2(OH)", "what": "The cross section and rate for the ionisation of dihydrido(hydroxo)yttrium by electrons, with its polarisability, in the gas", "formula": "H3OY", "ligands": {"OH": "hydroxo"}, "about": "Each species is calculated as one molecule in vacuum, in its lowest form found. Molecules are chosen to fill series, and some have never been made.", "series": ["The ions of MH2(OH), in the gas", "The ions of Y(OH)X2, in the gas", "The ions of YH2X, in the gas", "The ions of YH₃₋ₙ(OH)ₙ, in the gas"], "method": {"structure": "The lowest form found of the neutral, a singlet, from starts that the learned potential OrbMol-v2 proposed. It was relaxed in ωB97X-D3(BJ), in PySCF.", "cross_section": "The binary-encounter-Bethe (BEB) model of Kim and Rudd (Phys. Rev. A 50, 3954), a formula with no fitted constant, on the binding and kinetic energies of Hartree–Fock orbitals from PySCF 2.15.1. Those are in def2-TZVP. The level with the largest share (100%) of the orbital that ωB97X-D3(BJ)'s ion lacks is moved to ωB97M-V's vertical ionisation energy, as is any that lies above that, and the others keep Hartree–Fock's energies, which are often too deep. The rates depend strongly on those levels, so they're rougher than the peak. It's the total over all the ions that a collision gives, but leaves out excitation followed by autoionisation. Orbitals of like energies are listed together. Atoms beyond Ne have that basis uncontracted, and SBKJC core potentials, after Huo and Kim (Chem. Phys. Lett. 319, 576). Ionisation from those cores is left out.", "on_G₀W₀'s_levels": "The same sum, on ωB97X-D3(BJ)'s orbitals in that basis, with their binding energies from PySCF's G₀W₀ (density-fitted, by analytic continuation), and with no level moved. Each estimates a band of the photoelectron spectrum, without spin–orbit coupling, though beyond about 20 eV a real band often breaks up into satellites. Levels that DFT puts deeper than 40 eV only keep DFT's energies, and are marked so. A level's make-up is Löwdin's, in the free atoms' orbitals.", "dipole_and_polarisability": "ωB97M-V without its VV10 term, in PySCF, with all electrons in x2c-TZVPPall and diffuse functions. The polarisability is the electronic part alone, from the dipole in small static fields."}, "checks_against_measurements": ["On 1 measured peak cross section of a transition metal's compound, BEB on Hartree–Fock's levels is off by 0.30 Å² (2.0%), but that is too few to judge. BEB on G₀W₀'s levels is off by 9.7%.", "The rates, and the cross sections away from the peak, aren't checked.", "On 23 measured first photoelectron bands of transition metals' compounds (mostly closed shells), G₀W₀ is off by a mean of 0.25 eV (2.6%) and at most 0.7 eV, which passes the limit of 5% that was set beforehand. Their deeper levels aren't checked.", "On 16 measured polarisabilities (of hydrides, halides, three metallocenes and OsO4), ωB97M-V is off by a mean of 0.31 Å³ (3.6%), which passes the limit of 6% that was set beforehand, as do its trends. It had no case like this one, so this counts as unchecked."], "vertical_ionisation_energy_eV": {"ωB97M-V": 9.15, "PBE0-D3(BJ)": 8.78, "r²SCAN-D4": 8.57, "B2GP-PLYP-D3(BJ)": 8.97, "CCSD(T)": 9.15}, "Hartree–Fock_orbitals_[binding_eV,kinetic_eV,electrons]": [[9.6, 15.7, 2, "moved to the ionisation energy"], [10.4, 13.1, 2], [13.3, 55.2, 4], [17.7, 54.9, 2], [33.3, 63.2, 2], [35.9, 36.5, 4], [37.4, 46.9, 2], [61.2, 24.4, 2], [558.6, 794.4, 2]], "BEB_cross_section_Å²": {"10 eV": 0.205, "12 eV": 0.975, "15 eV": 2.25, "20 eV": 4.02, "30 eV": 5.99, "50 eV": 7.3, "70 eV": 7.49, "100 eV": 7.17, "200 eV": 5.62, "500 eV": 3.3, "1000 eV": 2.0}, "its_peak": {"eV": 67, "Å²": 7.49}, "BEB_rate_coefficient_for_Maxwellian_electrons_m³_per_s": {"kT = 2 eV": {"value": 4.4e-16, "with_the_methods'_highest_and_lowest_ionisation_energies": [4.4e-16, 5.8e-16]}, "kT = 3 eV": {"value": 2.9e-15, "with_the_methods'_highest_and_lowest_ionisation_energies": [2.9e-15, 3.6e-15]}, "kT = 5 eV": {"value": 1.6e-14, "with_the_methods'_highest_and_lowest_ionisation_energies": [1.5e-14, 1.8e-14]}, "kT = 10 eV": {"value": 6.5e-14, "with_the_methods'_highest_and_lowest_ionisation_energies": [6.5e-14, 7.1e-14]}}, "on_G₀W₀'s_levels": {"G₀W₀_levels_[binding_eV,kinetic_eV,electrons,make-up]": [[9.1, 17.0, 2, "76% H 1s"], [9.9, 13.6, 2, "62% H 1s, 22% Y 5s"], [12.0, 55.6, 4, "88% O 2p"], [16.4, 56.6, 2, "69% O 2p"], [29.5, 71.3, 2, "63% O 2s"], [32.8, 36.2, 2, "98% Y 4p"], [33.6, 38.0, 4, "92% Y 4p"], [54.3, 24.6, 2, "98% Y 4s", "DFT's"], [522.4, 793.8, 2, "100% O 1s", "DFT's"]], "BEB_cross_section_Å²": {"10 eV": 0.22, "12 eV": 1.11, "15 eV": 2.62, "20 eV": 4.54, "30 eV": 6.59, "50 eV": 8.04, "70 eV": 8.24, "100 eV": 7.86, "200 eV": 6.14, "500 eV": 3.59, "1000 eV": 2.18}, "its_peak": {"eV": 66, "Å²": 8.24}, "BEB_rate_coefficient_for_Maxwellian_electrons_m³_per_s": {"kT = 2 eV": 5.1e-16, "kT = 3 eV": 3.4e-15, "kT = 5 eV": 1.8e-14, "kT = 10 eV": 7.3e-14}, "agreement": "Its first level, at 9.12 eV, is within 1% of ωB97M-V's vertical ionisation energy. Its peak is 10% above that on Hartree–Fock's levels, and its rate at kT = 3 eV is 15% above theirs."}, "in_ωB97M-V": {"dipole_moment_D": 2.34, "mean_polarisability_Å³": 7.78}, "atoms_in_ωB97X-D3(BJ)_Å": "Y 0.000 0.000 0.000; H -0.486 0.955 -1.710; H 1.853 -0.745 0.290; O -1.327 -0.064 1.494; H -1.946 -0.079 2.219", "run_times": ["ωB97X-D3(BJ) relaxations of a neutral species, with its vibrations, and its single points in four functionals and with spin–orbit coupling, and its ions at that structure, its Hartree–Fock orbitals and its dipole in small fields, in PySCF (5 atoms): 179 s on 4 vCPUs (AMD EPYC).", "ωB97X-D3(BJ) single points of a neutral and its cation, with the neutral's Hartree–Fock orbitals and G0W0 levels, in PySCF (5 atoms): 15 s on 4 vCPUs (Intel Xeon)."]}